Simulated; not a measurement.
{"formula": "Ag4Br3Cl2", "space_group": "C2/c", "property": "plasma frequency and Fermi velocity", "method": {"name": "r²SCAN+rVV10", "program": "The DFT code and BoltzTraP2 26.3.1", "known_error": "In our tests on 28 metals, its plasma frequencies missed the measured ones by 13% in the median and were mostly too high, most of all in the magnets Fe and FeSn, at 1.7 and 2.6 times the measured."}, "notes": ["BoltzTraP2 interpolated the bands from 1148 irreducible k-points. The sums over the Fermi surface are at 300 K, without spin–orbit coupling. The plasma frequency is Drude's, unscreened. All electrons are taken to have one mean free path λ, which isn't calculated. Correlations that make electrons heavier are left out."], "caution": "The crystal's structure or ground state is in some doubt; see the notes after the results.", "values": {"plasma_frequency_eV": 1.74, "rms_fermi_velocity_1e5_m_per_s": 1.82, "resistivity_times_mean_free_path_1e-16_ohm_m2": 31.8, "lowest_plasma_frequency_eV": 0.67, "highest_plasma_frequency_eV": 2.33, "resistivity_times_mean_free_path_along_best_axis_1e-16_ohm_m2": 19.8, "resistivity_times_mean_free_path_along_worst_axis_1e-16_ohm_m2": 161}, "structure": {"cell": {"a": 17.644, "b": 6.825, "c": 7.291, "beta": 102.61}, "sites": [["Ag", "8f", 0.0547, 0.2469, 0.1104], ["Ag", "8f", 0.1686, 0.2471, 0.789], ["Br", "4e", 0, 0.9106, 0.25], ["Br", "8f", 0.1077, 0.4267, 0.4541], ["Cl", "8f", 0.194, 0.0681, 0.1146]], "relaxed_in": "r²SCAN+rVV10", "starting_structure": "a calculated one from the Alexandria database"}, "ground_state": {"method": "r²SCAN+rVV10", "program": "dft", "energy_above_hull_meV_per_atom": 22, "magnetic_order": "none"}, "notes_on_the_results": {"notes": ["The plasma frequency is 2.33 eV along c, 1.78 along b and 0.67 normal to the bc plane, with a root mean square of 1.74. On their own k-mesh, these sums have 0.83 states per eV and atom at the Fermi level.", "The resistivity times λ is 19.8 × 10⁻¹⁶ Ω m² along c, 26.6 along b and 161 normal to the bc plane, with a harmonic mean of 31.8.", "The remaining notes are on the crystal's structure and ground state.", "The crystal's relaxation moved far from the starting structure.", "By the formula's charges, there are holes on its Ag or its anions, which r²SCAN+rVV10 may spread too far. So the real crystal may have moments or a gap, as most other salts with such holes do in our calculations."]}, "run_times": {"this_property": ["r²SCAN+rVV10 single point with band energies, 8 runs (18 atoms, 120 k-points): from 45 s (bands at 58 k-points) to 81 s (bands at 440 k-points) on 16 vCPUs, summing to 8.1 min.", "BoltzTraP2, band interpolation and Boltzmann transport, 4 runs (18 atoms, 8 bands): from 2 s (58 irreducible k-points) to 7 s (1,148 irreducible k-points) on 4 vCPUs (AMD EPYC), summing to 14 s.", "Together these used 2.2 vCPU-hours."]}}